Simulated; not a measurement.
{"formula": "Zr2ON2", "space_group": "I4/mmm", "property": "phonon spectrum", "method": {"name": "harmonic phonons by finite displacements in r²SCAN", "program": "The DFT code for the forces and phonopy 4.13 for the interpolation, with our own scripts for the force constants and sums", "known_error": "In our tests of r²SCAN on insulators without moments, the highest optical frequency at Γ, without any longitudinal shift, was typically 1.3% from the measured one (91 crystals) and the entropy at 298 K 1.2% (62), with nine in ten within about 6 and 4%, but one soft polar mode was 30% too low."}, "notes": ["The force constants are from frozen waves at 10 distinct wavevectors, on a superlattice that is at least 11 Å across.", "The LO–TO splitting is from Born charges and ε∞ found by perturbation theory with r²SCAN.", "The optical frequencies at Γ are without the shift of the longitudinal modes.", "The sums over the modes are given whether or not the crystal survives to each temperature, and leave out anharmonicity and thermal expansion.", "An instability between the calculated wavevectors could be missed, as could a weak one to a uniform strain.", "The Debye temperature is that of a Debye spectrum with the same mean frequency, and can lie far from the usual one, which rests on the sound waves.", "The dispersion's lines are in the reciprocal axes of the conventional cell, and run from Γ up to the wave that doubles the primitive cell. A point with * is interpolated, which is least sure for the lowest branches, and can make a real mode imaginary. At ζ = 0 the longitudinal modes have their shift for that direction.", "Wavevectors q are in the reciprocal axes of the conventional cell.", "The remaining notes are on the crystal's structure and ground state.", "The gap in r²SCAN is typically 20 to 30% too narrow, by our tests."], "values": {"has_imaginary_modes": false, "highest_frequency_cm-1": 934, "optical_frequencies_at_gamma_cm-1": [169, 169, 225, 225, 359, 375, 425, 425, 521, 634, 634, 753], "highest_longitudinal_frequency_at_gamma_cm-1": 934, "frequencies_at_zone_boundary_cm-1": {"q = (0, 0, 1)": [44, 44, 143, 143, 218, 241, 241, 246, 371, 424, 424, 593, 634, 634, 933], "q = (1/2, 0, 1/2)": [75, 131, 182, 193, 204, 222, 300, 318, 416, 442, 551, 551, 623, 715, 808], "q = (1/2, 1/2, 0)": [101, 174, 180, 192, 213, 323, 329, 340, 343, 355, 481, 484, 656, 779, 824]}, "dispersion_cm-1": {"(ζ, 0, 0)": {"ζ = 0": [0, 0, 0, 169, 169, 225, 225, 359, 375, 425, 521, 634, 634, 731, 753], "ζ = 1/4*": [45, 96, 110, 176, 215, 219, 260, 343, 379, 464, 482, 616, 635, 732, 771], "ζ = 1/2": [109, 131, 143, 182, 204, 264, 282, 321, 411, 446, 551, 551, 622, 716, 807], "ζ = 3/4*": [118, 123, 140, 150, 231, 233, 238, 292, 360, 466, 520, 553, 616, 682, 871], "ζ = 1": [44, 44, 143, 143, 218, 241, 241, 246, 371, 424, 424, 593, 634, 634, 933]}, "(ζ, ζ, 0)": {"ζ = 0": [0, 0, 0, 169, 169, 225, 225, 359, 375, 425, 521, 634, 634, 731, 753], "ζ = 1/8*": [28, 38, 108, 177, 192, 222, 245, 343, 355, 452, 500, 617, 643, 740, 763], "ζ = 1/4": [71, 81, 158, 198, 209, 260, 288, 314, 349, 446, 477, 569, 653, 758, 790], "ζ = 3/8*": [93, 143, 176, 190, 211, 314, 324, 327, 349, 372, 485, 510, 656, 773, 815], "ζ = 1/2": [101, 174, 180, 192, 213, 323, 329, 340, 343, 355, 481, 484, 656, 779, 824]}, "(0, 0, ζ)": {"ζ = 0": [0, 0, 0, 169, 169, 225, 225, 359, 375, 425, 425, 571, 634, 634, 934], "ζ = 1/4*": [16, 16, 61, 164, 164, 228, 228, 349, 374, 425, 425, 575, 634, 634, 934], "ζ = 1/2": [30, 30, 120, 155, 155, 234, 234, 321, 373, 425, 425, 583, 634, 634, 934], "ζ = 3/4*": [40, 40, 146, 146, 177, 239, 239, 282, 372, 424, 424, 590, 634, 634, 933], "ζ = 1": [44, 44, 143, 143, 218, 241, 241, 246, 371, 424, 424, 593, 634, 634, 933]}}, "density_of_states": {"bin_width_cm-1": 50, "percent_of_modes": [1, 5, 9, 13, 10, 7, 11, 5, 3, 7, 5, 4, 6, 2, 3, 3, 5, 1, 0]}, "mean_frequency_cm-1": 377, "mean_frequency_by_element_cm-1": {"Zr": 241, "O": 356, "N": 523}, "debye_temperature_of_the_mean_frequency_K": 723, "widest_gap_cm-1": 0, "zero_point_energy_meV_per_atom": 70.1, "vibrational_free_energy_meV_per_atom": {"50 K": 70, "100 K": 68, "200 K": 60, "298 K": 44, "600 K": -40, "1000 K": -207}, "vibrational_entropy_J_per_K_mol_atoms": {"50 K": 1.2, "100 K": 4.6, "200 K": 12.2, "298 K": 18.9, "600 K": 33.6, "1000 K": 45.7}, "isochoric_heat_capacity_J_per_K_mol_atoms": {"50 K": 2.7, "100 K": 7.6, "200 K": 14.7, "298 K": 18.6, "600 K": 22.9, "1000 K": 24.2}, "isochoric_specific_heat_at_298_K_J_per_g_K": 0.411, "mean_on_site_force_constant_N_per_m": {"Zr": 396, "O": 193, "N": 250}, "rms_displacement_along_one_axis_at_298_K_Å": {"Zr": 0.068, "O": 0.127, "N": 0.081}, "rms_displacement_along_one_axis_at_0_K_Å": {"Zr": 0.033, "O": 0.072, "N": 0.053}, "rms_displacement_by_axis_at_298_K_Å": {"Zr": {"c": 0.072, "perpendicular to c": 0.065}, "O": {"c": 0.078, "perpendicular to c": 0.146}, "N": {"c": 0.1, "perpendicular to c": 0.069}}}, "structure": {"cell": {"a": 4.013, "c": 11.053}, "sites": [["Zr", "4e", 0, 0, 0.1776], ["O", "2a", 0, 0, 0], ["N", "4d", 0, 0.5, 0.25]], "relaxed_in": "r²SCAN", "starting_structure": "a calculated one from the Open Quantum Materials Database"}, "ground_state": {"method": "r²SCAN", "program": "dft", "energy_above_hull_meV_per_atom": 53, "magnetic_order": "none"}, "notes_on_the_results": {"notes": ["The zone's boundary is listed only where a wave doubles the cell. The softest mode there has 85% of its kinetic energy on Zr and 15% on N, and moves the atoms mostly perpendicular to c.", "The spectrum has no gap wider than 6 cm⁻¹.", "The remaining notes are on the crystal's structure and ground state.", "The crystal's relaxation began in space group C2/m with 5 atoms in the primitive cell, and ended within 0.03 Å of the higher symmetry of space group I4/mmm.", "The crystal lies 53 meV per atom above another structure of this formula, one from the Materials Project in space group P1."]}, "run_times": {"this_property": ["r²SCAN single point, 18 runs: from 7 s (5 atoms, 256 k-points) to 37 s (10 atoms, 128 k-points) on 4 vCPUs (Intel Xeon), summing to 7.2 min.", "r²SCAN single point, 18 runs (20 atoms, 64 k-points): 8 to 26 s each on 16 vCPUs, summing to 5.2 min.", "r²SCAN DFPT permittivity and Born charges with their ground state (5 atoms, 200 k-points, further k-points of its own for the field's response): 23 s on 4 vCPUs (Intel Xeon).", "phonopy, phonon spectrum and thermal properties from given force constants (5 atoms): 1 s on 4 vCPUs (AMD EPYC).", "phonopy, phonon density of states from given force constants (5 atoms): 1 s on 4 vCPUs (AMD EPYC).", "phonopy, phonon dispersion from given force constants (5 atoms): 1 s on 4 vCPUs (AMD EPYC).", "Together these used 1.9 vCPU-hours."]}}